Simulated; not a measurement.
{"formula": "LaYCu2O4", "space_group": "P-3m1", "property": "large polarons", "method": {"name": "r²SCAN, by Fröhlich's model and Feynman's solution of it, from the band masses, the Born charges and the vibrations at Γ", "program": "dft", "known_error": "In our tests on six simple semiconductors and halides, the electrons' coupling lay within 20% of the value that follows from measurements in five (listed by Devreese, arXiv:cond-mat/0004497) and was half of it in CuCl (whose measured phonon we took from memory), and holes, edges of d or f bands and compounds of Pb, Bi or Po weren't tested."}, "notes": ["Masses are in electron masses, at the polar phonons' energy from each band edge, and α is the Fröhlich coupling. The model leaves out short-range forces, which can trap a carrier whatever its α.", "The remaining notes are on the crystal's structure and ground state.", "r²SCAN binds monovalent Cu in oxides too weakly against divalent Cu and the metal, by about 0.1 eV for each Cu atom in our test against measurement. So it makes Cu₂O unstable against CuO and Cu, though the real one is stable.", "r²SCAN puts Cu's and Ag's filled d levels too high, so such a compound's gap is typically 0.8 to 1.5 eV too narrow, and can close."], "values": {"electron_frohlich_coupling": 2.25, "electron_polaron_binding_meV": 112, "electron_polaron_mass_m_e": 1.5, "hole_frohlich_coupling": null, "hole_polaron_binding_meV": null, "hole_polaron_mass_m_e": null, "mean_longitudinal_polar_phonon_meV": 48}, "structure": {"cell": {"a": 3.696, "c": 11.311}, "sites": [["La", "1a", 0, 0, 0], ["Y", "1b", 0, 0, 0.5], ["Cu", "2d", "1/3", "2/3", 0.2571], ["O", "2d", "1/3", "2/3", 0.0979], ["O", "2d", "1/3", "2/3", 0.4162]], "relaxed_in": "r²SCAN", "starting_structure": "a calculated one from the Open Quantum Materials Database"}, "ground_state": {"method": "r²SCAN", "program": "dft", "energy_above_hull_meV_per_atom": 55, "magnetic_order": "none"}, "notes_on_the_results": {"notes": ["ε∞ is 4.63 and ε₀ is 11.7, and 1/ε∞ − 1/ε₀, as a mean over directions, is 0.130. The longitudinal polar modes that screen most lie between 28 and 84 meV. One mean stands for them only roughly.", "Electrons, at M: the conductivity mass is 0.88, and α uses ⟨√m⟩² = 1.0. Summed over the polar modes, α is 2.25, and with a mean phonon of 48 meV the length √(ħ/2mω) is 8.8 Å. The polaron is bound by 112 meV, and its mass is 1.5. With the band's anisotropy, the coupling is taken to add to the polaron's mass as α = 2.70 would in a round band. By direction and band, the masses run from about 0.44 to 2.1 or more, so one mass stands for them only roughly.", "Holes, at K: the conductivity mass is 4.2, and α uses ⟨√m⟩² = 4.7. Summed over the polar modes, α is 4.88, and with a mean phonon of 48 meV the length √(ħ/2mω) is 4.1 Å. The polaron is bound by 252 meV, and its mass is 18. By direction and band, the masses run from about 2.0 to 6.3 or more, so one mass stands for them only roughly. So heavy a carrier, with so short a length, may really be a small polaron, which this model doesn't describe. None of these numbers for the holes counts as a value, since in r²SCAN another valley at Γ, or a flat stretch of the band, lies within 0.05 eV of their edge, and the model leaves that out."]}, "run_times": {"this_property": ["r²SCAN DFPT Γ-point phonons, permittivity and Born charges with their ground state (8 atoms, 144 k-points, further k-points of its own for the field's response): 21 s on 16 vCPUs (AMD EPYC).", "r²SCAN single point with band energies, 6 runs (8 atoms, 72 k-points): from 6 s (bands at 4 k-points) to 11 s (bands at 71 k-points) on 4 vCPUs (AMD EPYC), summing to 48 s.", "Together these used 8.8 vCPU-minutes."]}}